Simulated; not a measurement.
{"formula": "Sr5BiNi2O10", "space_group": "I4/mmm", "property": "surface energy and work function", "of": {"face": "(1 0 3)", "terminations": ["O, with Sr at 0.15 Å beneath it as cut", "Ni, with O at 0.56 Å beneath it as cut"]}, "method": {"name": "r²SCAN on a slab", "program": "dft", "known_error": "In our r²SCAN tests on four faces of Fe and Ni, work functions were 0.25 to 1.0 eV too low, and Fe's mean surface energy matched measurement; other magnets' are untested."}, "notes": ["The slab was started in the crystal's magnetic order, and no other was tried at the face.", "The surface stress is rough: in our test on one face of a metal, it went from 0.8 to 1.9 N/m with the mesh and the thickness.", "The moments are sizes, for each element's outermost atoms, however deep those lie. Each is within a sphere whose radius is about 0.4 of its atom's shortest bond, so a change in that bond at the face changes the value by that alone.", "The slab's two sides differ, so its energy and stress are their means, and any pair of numbers is in the order of the terminations.", "The slab's atoms weren't shaken in DFT, so any distortion that orders the orbitals at the face may have been missed. In our tests with a U on six faces whose ions have a choice of orbitals, shaking lowered two surface energies, by 12 and 23%.", "The slab is bare and stoichiometric. A learned potential (PET-OMat) chose its cut and starting positions, from which r²SCAN relaxed it, with its middle held. A reconstruction may have been missed, and no other thickness was tried.", "The values leave out spin–orbit coupling.", "The remaining notes are on the crystal's structure and ground state.", "Without a U, r²SCAN can turn an insulating oxide or halide with moments into a metal.", "r²SCAN can give a metal moments that are too large, or that the real one lacks, and can choose the wrong order."], "caution": "Some of these results are doubtful; see the notes after them.", "structure": {"cell": {"a": 5.321, "c": 17.403}, "sites": [["Sr", "2a", 0, 0, 0], ["Sr", "8g", 0, 0.5, 0.1513], ["Bi", "2b", 0, 0, 0.5], ["Ni", "4e", 0, 0, 0.2482], ["O", "4c", 0, 0.5, 0], ["O", "4e", 0, 0, 0.1382], ["O", "4e", 0, 0, 0.3706], ["O", "8f", 0.25, 0.25, 0.25]], "relaxed_in": "r²SCAN", "starting_structure": "a calculated one from the Materials Project", "slab": {"atoms": 54, "thickness_A": 11.8, "surface_cell": {"a": 5.32, "b": 12.1, "gamma": 102.7}}}, "values": {"mean_surface_energy_J_per_m2": null, "work_function_eV": [4.21, 3.39], "mean_tensile_surface_stress_averaged_over_directions_N_per_m": 0.3, "outer_atoms_move_out_from_slab_middle_A": [{"O": -0.09}, {"Ni": -0.43}], "moment_within_spheres_of_topmost_atoms_μB": [{"Ni": 0.03}, {"Ni": 1.18}], "their_moment_within_spheres_in_the_crystal_μB": [{"Ni": 0.66}, {"Ni": 0.66}]}, "ground_state": {"method": "r²SCAN", "program": "dft", "energy_above_hull_meV_per_atom": 49, "magnetic_order": "ferromagnetic"}, "notes_on_the_results": {"notes": ["Relaxed in a learned potential, the crystal would itself distort in this face's cell. That may have lowered the surface energy by up to 0.16 J/m², so it isn't given as a value. The slab's free planes may have distorted too, so its other values are less sure.", "The cut breaks 19.1 Sr–O (2.40 to 2.69 Å), 4.8 Ni–O (1.88 to 1.91 Å) and 3.2 Bi–O (2.25 to 2.66 Å) bonds per nm², for the two new faces together.", "In r²SCAN+U (U = 2.4 eV on Ni) the crystal is a metal. Here it's relaxed and cut without the U, which our slabs keep only for closed shells, or for magnets with a clear gap. The slab's d or f electrons may still have settled in other orbitals than the crystal's, which isn't checked directly.", "Another cut of this face, which the learned potential puts about as low or lower, wasn't calculated to the end or failed a check."]}, "run_times": {"this_property": ["The learned potential PET-OMat, first guess at the structure, which DFT may not use (18 atoms): 8 s on 4 vCPUs (AMD EPYC).", "The learned potential PET-OMat, screening and relaxations of candidate slabs, 4 runs: from 55 s (at most 96 atoms, 1 face) to 5.3 min (at most 96 atoms, 12 faces) on 16 vCPUs, summing to 9.2 min.", "r²SCAN relaxation in a fixed cell, 4 runs (spin-polarised, cell with vacuum): from 2.1 min (36 atoms, 49 k-points, 7 steps) to 8.4 min (54 atoms, 21 k-points, 10 steps) on 16 vCPUs (Intel Xeon), summing to 23 min.", "r²SCAN single point, 7 runs (spin-polarised): from 1.7 min (18 atoms, 968 k-points) to 13 min (54 atoms, 55 k-points, cell with vacuum) on 16 vCPUs (Intel Xeon), summing to 43 min.", "Together these used 20 vCPU-hours.", "These runs were for 4 cuts of its faces together."]}}